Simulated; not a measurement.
{"formula": "AgTaO3", "space_group": "R3c", "property": "effective masses", "method": {"name": "r²SCAN without spin–orbit coupling or phonons, as the bare bands' conductivity masses, averaged over each edge's carriers at 300 K", "program": "The DFT code and BoltzTraP2 26.3.1", "known_error": "In our tests against HSE06 with spin–orbit coupling, r²SCAN's mean masses were 8% off for the electrons of 12 semiconductors and 13% off for the holes of nine, which were mostly too light."}, "notes": ["A carrier's mass is the harmonic mean over directions.", "The distance to the next band is the least at one k-point, among the states within 0.1 eV of the edge.", "Spin–orbit coupling on its heavy atoms can change the masses markedly.", "Coordinates of k are in the reciprocal axes of the conventional cell.", "The remaining notes are on the crystal's structure and ground state.", "The crystal's structure is within 0.1 Å of space group R-3c.", "r²SCAN puts Cu's and Ag's filled d levels too high, so such a compound's gap is typically 0.8 to 1.5 eV too narrow, and can close."], "structure": {"cell": {"a": 5.522, "c": 13.766}, "sites": [["Ag", "6a", 0, 0, 0], ["Ta", "6a", 0, 0, 0.2511], ["O", "18b", -0.0006, 0.4417, 0.4982]], "relaxed_in": "r²SCAN", "starting_structure": "a measured one from the Crystallography Open Database"}, "values": {"electron_mass_mₑ": 0.51, "electron_masses_by_direction_mₑ": {"in the ab plane": 0.53, "along c": 0.48}, "electron_density_of_states_mass_mₑ": 1.8, "effective_density_of_conduction_states_at_300_K_per_cm3": 6.2e+19, "conduction_bottom_at": "zone-boundary point k = (0, 0.5, 1)", "distance_to_the_next_conduction_band_eV": 1.1, "hole_mass_mₑ": 2.7, "hole_masses_by_direction_mₑ": {"in the ab plane": 2.3, "along c": 3.8}, "hole_density_of_states_mass_mₑ": 8.1, "effective_density_of_valence_states_at_300_K_per_cm3": 5.7e+20, "valence_top_at": "near k = (0.53, 0, 0.11)", "distance_to_the_next_valence_band_eV": 0.0}, "ground_state": {"method": "r²SCAN", "program": "dft", "energy_above_hull_meV_per_atom": 0, "magnetic_order": "none"}, "run_times": {"this_property": ["r²SCAN single point with band energies, 2 runs (10 atoms, 4×4×4 k-mesh): 5 s (bands at 1 k-point) and 12 s (bands at 49 k-points) on 4 vCPUs (AMD EPYC).", "r²SCAN single point with band energies, 5 runs (10 atoms, 4×4×4 k-mesh): from 11 s (bands at 263 k-points) to 13 s (bands at 320 k-points) on 16 vCPUs (AMD EPYC), summing to 62 s.", "BoltzTraP2, band interpolation and Boltzmann transport (10 atoms, 9 bands, 823 irreducible k-points): 36 s on 4 vCPUs (Intel Xeon).", "Together these used 20 vCPU-minutes."]}}